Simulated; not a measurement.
{"formula": "RhZn6", "space_group": "Fm-3m", "property": "electric field gradients and quadrupole couplings", "method": {"name": "r²SCAN", "program": "dft", "known_error": "In our tests on 74 crystals, 83 quadrupole couplings of various elements lay typically 10% from the measured ones, and within 25% four times in five, though small ones can be far off."}, "notes": ["The gradients are for atoms at rest. Vzz is the tensor's principal value of largest size. A coupling is the size of eQVzz/h, for the isotope's tabulated quadrupole moment Q (Stone, IAEA, INDC(NDS)-0833, 2021)."], "caution": "Some of these results are doubtful; see the notes after them.", "structure": {"cell": {"a": 7.468}, "sites": [["Rh", "4a", 0, 0, 0], ["Zn", "24d", 0, 0.25, 0.25]], "relaxed_in": "r²SCAN", "starting_structure": "a calculated one from the Open Quantum Materials Database"}, "values": {"sites": {"Rh": {"Vzz_1e21_V_per_m2": 0.0}, "Zn": {"Vzz_1e21_V_per_m2": -6.86, "asymmetry": 0.81, "Vzz_axis": "along ⟨110⟩ (towards a neighbouring Rh)", "isotope": "67Zn", "quadrupole_coupling_size_MHz": 20.2, "highest_NQR_line_MHz": 5.52}}}, "ground_state": {"method": "r²SCAN", "program": "dft", "energy_above_hull_meV_per_atom": 45, "magnetic_order": "none"}, "notes_on_the_results": {"notes": ["Where the asymmetry is near 1, Vzz's sign and axis say little."]}, "run_times": {"this_property": ["r²SCAN single point with electric field gradients, 2 runs (7 atoms): 13 s (12×12×12 k-mesh) and 20 s (16×16×16 k-mesh) on 4 vCPUs (Intel Xeon)."]}}